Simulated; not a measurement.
{"formula": "Pr3GeO5(PO4)", "space_group": "P2_1/c", "property": "band gap", "method": {"name": "HSE06, without phonons or spin–orbit coupling", "program": "our DFT code"}, "notes": ["HSE06's band edges were sought on its k-mesh, at points where the ground state's bands lie at or near their edges, and where its own levels pointed to a narrower gap. So a place that symmetry doesn't fix is usually taken from those bands, and is only rough.", "Real 4f levels can lie within the gap, and absorb light below it.", "Coordinates of k are in the reciprocal axes of the conventional cell.", "The remaining notes are on the crystal's structure and ground state.", "Pr is calculated as trivalent, with its 4f electrons held in the core, so their moment and levels are left out. Its PAW file is pslibrary's, regenerated with an added f projector that was set by agreement with VASP.", "Pr's filled 4f level can really lie above the anions' bands, and narrow the gap greatly. Pr₂O₃'s measured optical gap is 3.9 eV (quoted by Boust et al., arXiv:2110.00400), while in our test HSE06 gave 5.3 with Pr's 4f shell frozen."], "values": {"band_gap_eV": 6.51, "gap_type": "indirect", "valence_top_at": "near k = (0.51, 0.05, −0.37)", "conduction_bottom_at": "Γ", "least_direct_gap_eV": 6.56, "least_direct_gap_at": "Γ"}, "structure": {"cell": {"a": 7.088, "b": 12.533, "c": 9.818, "beta": 116.48}, "sites": [["Pr", "4e", 0.0358, 0.1335, 0.3691], ["Pr", "4e", 0.3625, 0.6105, 0.8749], ["Pr", "4e", 0.3864, 0.1293, 0.1433], ["Ge", "4e", 0.1937, 0.1036, 0.7345], ["P", "4e", 0.2245, 0.665, 0.525], ["O", "4e", -0.0001, 0.1613, 0.1058], ["O", "4e", 0.0623, 0.5748, 0.9145], ["O", "4e", 0.1668, 0.1749, 0.8762], ["O", "4e", 0.2491, 0.746, 0.6526], ["O", "4e", 0.2829, 0.5567, 0.6073], ["O", "4e", 0.291, 0.5264, 0.2785], ["O", "4e", 0.3124, 0.1733, 0.6351], ["O", "4e", 0.3698, 0.0788, 0.3756], ["O", "4e", 0.376, 0.7024, 0.4617]], "relaxed_in": "r²SCAN", "starting_structure": "a measured one from the Crystallography Open Database"}, "ground_state": {"method": "r²SCAN", "program": "our DFT code", "energy_above_hull_meV_per_atom": 0, "band_gap_eV": 5.41, "magnetic_order_without_4f_moments": "none"}, "notes_on_the_results": {"on_the_method": {"known_error": "In our tests on 19 crystals other than halides to which it gave over 6 eV, HSE06 missed the measured gap, mostly an edge of absorption, by 0.65 eV on average, and was usually too narrow."}}, "run_times": {"this_property": ["Our DFT code, HSE06 single point with band energies (56 atoms, 8 k-points, bands at 6 k-points): 9.3 min on 32 vCPUs (AMD EPYC)."]}}